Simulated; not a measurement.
{"step": "Si• + H₂ → Si–H + H", "site": "a dangling bond on Si, backed by one Ge, one O and one Si", "place": "0.7 Å into the Si₀.₅Ge₀.₅ from interface 1, the upper (001) face of Si₀.₅Ge₀.₅ under SiO₂", "stack": "HfO₂/SiO₂ on Si₀.₅Ge₀.₅(001)", "series": ["a molecule that passivates one dangling bond and frees an H atom (at H102, a dangling bond on Si, backed by one Ge, one O and one Si) in a stack of HfO₂/SiO₂ on Si₀.₅Ge₀.₅(001), by the molecule", "the step X• + H₂ → X–H + H (X is the site's own atom), at the dangling bonds in a stack of HfO₂/SiO₂ on Si₀.₅Ge₀.₅(001)", "X• + H₂ → X–H + H (X is the site's own atom), at the dangling bond that H102 leaves in a stack of HfO₂/SiO₂ on Si(001), and in stacks of the same bonding, by the channel's share of Ge"], "model": "The clean cell has 289 atoms and is 10.9 × 10.9 Å in the plane. It repeats 16 Å of Si₀.₅Ge₀.₅, 6 Å of amorphous SiO₂, 10 Å of amorphous HfO₂ and 6 Å of amorphous SiO₂, with no vacuum. The cell is a periodic stack of 16 Å of Si₀.₅Ge₀.₅(001), at Si's r²SCAN lattice in the plane, and 10 Å of amorphous HfO₂, of about 9.5 g/cm³, with 6 Å of amorphous SiO₂ between them on each side. The alloy is ordered, and its outermost plane on each face is all Si. The channel's two faces have 24 Si–O and 4 Si–H bonds, and 2 Si–Si between their own atoms. The film has just enough oxygen to close every shell. The learned potentials NEP89 and PET-MAD melted the film and cooled it over about 160 ps, with restraints that kept the faces' chosen bonds, the layers and a small dipole, and kept it from crystallising. It was chosen from several such quenches for a clean gap and a weak field in the channel, in r²SCAN, as HfO₂/SiO₂ on Si(001), whose elements were then changed. r²SCAN made and undid 12 defects in it, to let it settle, and relaxed its atoms and its period. A real interface has many local structures, and this is only one model.", "method": "Plane-wave PAW DFT in our DFT code, with waves that fade out about a cutoff of 510 eV and end at 561, the one k-point (¼, ¼, ¼) and 0.01 eV of Gaussian smearing. A model of springs sketched routes for this step, with its possible partners and the sides from which they meet. A learned potential followed those, and proposed 4 routes. The meta-GGA r²SCAN took a single point at each one's top, and relaxed the ends of each, with all atoms free in a fixed lattice. It ran a climbing-image nudged elastic band of five inner images on 2 of them, and the one with about the lowest top is given, with a preference for the named bonds and for low ends. The screened hybrid HSE06 then relaxed that route's ends and band again. The values in the double range-separated hybrid HISS and the long-range corrected hybrid LC-ωPBE are single points on HSE06's structures. The values in r²SCAN+rVV10 and the GGA RPBE are single points on r²SCAN's structures. The periodic images of each stage's fitted dipole are removed by this study's own model of layered dielectrics. Every functional's start, top and end were solved with a search for lower electronic states. This is one step at one site of one model, and another mechanism can be lower. The energies have no vibrations, tunnelling or temperature.", "known_errors": "Against 10 measured activation energies of H₂'s reaction with dangling bonds and of the H's loss, with zero-point terms, HSE06 was 0.35 eV off on average (16% of their size). That missed our marks, but beat predicting no change between like cases. The others' mean misses were: HISS 0.36 eV (17%), r²SCAN 0.39 eV (18%). At the Si and Ge of a channel, its barriers counted from H₂ in the gas were on average 0.33 eV too low (21%), and its energies to free an H atom 0.48 eV too high (18%). Some of the measured barriers count from H₂ dissolved in the oxide, which could move that first error by 0.1 eV (6%) either way. Those are all in Si, SiGe, SiC or SiO₂, and no other material's, passivant's or step's energy was checked. In 162 cases drawn at random, a wider search from another seed found a top over 0.1 eV lower in r²SCAN for 11, by up to 1.05 eV (65% of its barrier). In 124 cases, VASP's r²SCAN barrier on the same structures differed by 0.01 eV on average (0.9%). A site alone was relaxed once from the clean stack's structure, with no search for lower forms. ", "notes": ["In HSE06 and r²SCAN the H that is given off ends bonded to Ge84, and not as a free atom.", "In r²SCAN+rVV10 and RPBE the end has a hole in the stack's own bands, or on atoms further from the site. Its energy then may depend on this thin cell, so no barrier or reaction energy uses it."], "conventions": "The reaction energy is the end's less the start's. Each is this route's own local minimum, with the reactants or the products side by side, and their lowest form can lie well under it. Atoms keep their numbers in the clean stack, but for added ones and the site's own H, which follow those, and z runs across the layers. Each near atom is given in one periodic image, so a bond may cross the cell's edge. An IAO charge is an atom's charge in our DFT code's intrinsic atomic orbitals.", "bonds_in_HSE06": {"broken": ["Ge79–Ge84", "H290–H291"], "formed": ["Ge84–H291", "Si91–H290"]}, "barrier_eV": {"HSE06": 0.9, "HISS": 1.06, "LC-ωPBE": 1.2, "r²SCAN": 0.85, "r²SCAN+rVV10": 0.85, "RPBE": 0.82}, "reverse_barrier_eV": {"HSE06": 0.72, "HISS": 0.89, "LC-ωPBE": 1.03, "r²SCAN": 0.67}, "reaction_energy_eV": {"HSE06": 0.18, "HISS": 0.17, "LC-ωPBE": 0.17, "r²SCAN": 0.19}, "eV over the neutral dangling bond alone and H₂ in the gas": {"start": {"HSE06": 0.14, "HISS": 0.1, "LC-ωPBE": 0.14, "r²SCAN": 0.08, "r²SCAN+rVV10": -0.02, "RPBE": 0.37}, "top": {"HSE06": 1.04, "HISS": 1.16, "LC-ωPBE": 1.33, "r²SCAN": 0.93, "r²SCAN+rVV10": 0.83, "RPBE": 1.18}, "end": {"HSE06": 0.32, "HISS": 0.27, "LC-ωPBE": 0.31, "r²SCAN": 0.27}}, "eV over the neutral passivated site alone and a free H atom": {"start": {"HSE06": -0.87, "HISS": -0.82, "LC-ωPBE": -0.73, "r²SCAN": -1.04, "r²SCAN+rVV10": -1.11, "RPBE": -0.91}, "top": {"HSE06": 0.03, "HISS": 0.24, "LC-ωPBE": 0.46, "r²SCAN": -0.19, "r²SCAN+rVV10": -0.26, "RPBE": -0.09}, "end": {"HSE06": -0.69, "HISS": -0.65, "LC-ωPBE": -0.56, "r²SCAN": -0.85}}, "reaction_energy_between_the_separated_parts_eV": {"HSE06": 1.01, "HISS": 0.92, "LC-ωPBE": 0.87, "r²SCAN": 1.12, "r²SCAN+rVV10": 1.09, "RPBE": 1.27}, "agreement_of_the_functionals": {"spread_of_the_barrier": "0.38 eV, or 42% of HSE06's barrier", "all_give_the_reaction_energy_one_sign": true}, "paths": {"HSE06": {"distance_along_it_angstrom": [0.0, 0.69, 1.12, 1.97, 2.63, 3.37, 3.97], "uncorrected_energy_eV": [0.0, 0.03, 0.09, 0.27, 0.9, 0.24, 0.18], "lengths_angstrom": {"Ge79–Ge84": [2.44, 2.43, 2.42, 2.43, 2.58, 2.8, 2.97], "Ge84–H291": [3.39, 3.01, 2.73, 2.49, 2.03, 1.59, 1.57], "Si91–H290": [2.87, 2.57, 2.49, 2.13, 1.64, 1.48, 1.47], "H290–H291": [0.74, 0.75, 0.75, 0.77, 1.19, 2.11, 2.31]}}, "r²SCAN": {"distance_along_it_angstrom": [0.0, 0.68, 1.38, 1.97, 2.64, 3.32, 4.04], "uncorrected_energy_eV": [0.0, 0.03, 0.13, 0.28, 0.86, 0.28, 0.19], "lengths_angstrom": {"Ge79–Ge84": [2.44, 2.44, 2.43, 2.44, 2.61, 2.78, 2.93], "Ge84–H291": [3.43, 3.09, 2.72, 2.48, 1.97, 1.59, 1.58], "Si91–H290": [2.88, 2.59, 2.35, 2.14, 1.65, 1.48, 1.48], "H290–H291": [0.74, 0.75, 0.75, 0.77, 1.17, 2.04, 2.33]}}}, "hydrogen's_vibrations_in_r²SCAN": {"moving_atoms_with_all_others_held": ["H290", "H291"], "harmonic_modes_per_cm": {"start": [149, 172, 319, 377, 438, 4368], "top": ["1437i", 485, 580, 784, 925, 1420], "end": [534, 623, 672, 807, 1846, 2212], "H₂ in the gas": [4437]}, "zero_point_energy_to_add_eV": {"barrier": {"H": -0.101, "D": -0.071}, "top_over_H₂_in_the_gas": {"H": -0.02, "D": -0.01}, "reverse_barrier": {"H": -0.155, "D": -0.11}, "reaction_energy": {"H": 0.054, "D": 0.038}}}, "rates": {"about": "Estimates as (kT/h) exp(−barrier/kT), with any zero-point term above, and with no entropy or tunnelling. They are for atoms that already lie as at that end, so the supply of a reactant isn't in them. A barrier under 0.15 eV has none, nor has a path with no top between its ends, or an end that is held or that lies over a dip. The isotope ratio is from the harmonic partition functions of the modes above. An error of 0.1 eV is a factor of 18 at 125 °C, and of 6 at 400 °C.", "forward at 125 °C": {"log10_per_second": {"HSE06": 2.8, "HISS": 0.8, "LC-ωPBE": -1.0, "r²SCAN": 3.4, "r²SCAN+rVV10": 3.4, "RPBE": 3.8}, "spread_in_decades": 4.8, "rate_over_that_with_D_for_every_moving_H": 4.5}, "forward at 400 °C": {"log10_per_second": {"HSE06": 7.2, "HISS": 6.0, "LC-ωPBE": 4.9, "r²SCAN": 7.5, "r²SCAN+rVV10": 7.5, "RPBE": 7.8}, "spread_in_decades": 2.9, "rate_over_that_with_D_for_every_moving_H": 2.9}, "reverse at 125 °C": {"log10_per_second": {"HSE06": 5.8, "HISS": 3.6, "LC-ωPBE": 1.8, "r²SCAN": 6.4}, "spread_in_decades": 4.6, "rate_over_that_with_D_for_every_moving_H": 3.8}, "reverse at 400 °C": {"log10_per_second": {"HSE06": 8.9, "HISS": 7.6, "LC-ωPBE": 6.6, "r²SCAN": 9.3}, "spread_in_decades": 2.7, "rate_over_that_with_D_for_every_moving_H": 2.2}}, "electrons_in_HSE06": {"gap of Si₀.₅Ge₀.₅, eV": 0.74, "start": {"iao_charges": {"H290": -0.01, "H291": 0.01, "Si91": 0.54}, "hirshfeld_spins": {"Si91": 0.52}, "localised orbitals over the valence edge of Si₀.₅Ge₀.₅": [{"eV": -0.41, "spin": "up", "filling": 1.0, "largest_shares": {"Si91": 0.34, "Ge81": 0.08, "Si88": 0.07}}]}, "top": {"iao_charges": {"H290": -0.06, "H291": -0.04, "Si91": 0.66}, "hirshfeld_spins": {"H291": 0.21, "Si91": 0.17, "Ge79": 0.11, "Si92": 0.06}, "localised orbitals over the valence edge of Si₀.₅Ge₀.₅": [{"eV": -0.41, "spin": "up", "filling": 1.0, "largest_shares": {"H291": 0.13, "Ge79": 0.11, "Si91": 0.07, "H290": 0.06}}, {"eV": 0.64, "spin": "down", "filling": 0.0, "largest_shares": {"H291": 0.18, "Ge79": 0.1, "Si91": 0.09, "H290": 0.07}}]}, "end": {"iao_charges": {"H290": -0.1, "H291": -0.06, "Si91": 0.69}, "hirshfeld_spins": {"Ge79": 0.36, "H291": 0.07, "Ge84": 0.06, "Ge87": 0.06}}}, "ends_in_HSE06": {"start": [{"atom": "H290", "bonds_angstrom": {"H291": 0.745}}, {"atom": "H291", "bonds_angstrom": {"H290": 0.745}}, {"atom": "Si91", "bonds_angstrom": {"O97": 1.659, "Si88": 2.326, "Ge81": 2.35}, "bond_angles_degrees": [107.6, 107.9, 112.3]}], "end": [{"atom": "H290", "bonds_angstrom": {"Si91": 1.475}}, {"atom": "H291", "bonds_angstrom": {"Ge84": 1.572}}, {"atom": "Si91", "bonds_angstrom": {"H290": 1.475, "O97": 1.661, "Si88": 2.325, "Ge81": 2.346}, "bond_angles_degrees": [107.7, 108.2, 109.1, 109.4, 109.7, 112.7]}]}, "near_atoms_in_HSE06_angstrom": {"start": {"H291": [0.39, -0.09, 1.72], "H290": [-0.29, -0.26, 1.49], "Ge84": [1.86, 0.58, -1.26], "Si91": [-2.39, -1.1, -0.28], "Si92": [0.93, 2.52, -0.13], "O103": [0.19, 2.47, 1.35], "Ge81": [-0.8, -2.21, -1.59], "Si76": [0.62, -0.78, -2.81], "O101": [0.78, -3.05, 1.08], "O106": [2.81, -0.9, 1.44], "Si95": [3.5, -0.53, 0.01], "O272": [-1.25, -2.38, 2.72], "Si90": [0.3, -3.81, -0.28], "Si88": [-3.56, 0.52, -1.48], "Si119": [0.28, -2.96, 2.62], "Si275": [-1.04, 3.09, 2.23], "O205": [-1.96, 1.93, 2.86], "O97": [-3.49, -2.23, 0.25], "O129": [-3.1, -0.41, 2.63], "O236": [1.5, -2.13, 3.31], "Si160": [2.99, -1.68, 2.83], "Ge79": [3.32, 1.86, -2.73], "Si175": [-3.38, 1.17, 2.84], "Si217": [-2.69, -1.84, 3.3], "O107": [-4.27, 1.74, 1.6], "Si94": [-4.59, -3.37, -0.18]}, "top, those over 0.1 Å from the start": {"H291": [0.0, 0.0, 0.0], "H290": [-1.06, -0.34, 0.41], "Ge84": [1.64, 0.48, -1.09], "Si91": [-2.29, -1.11, -0.36], "Ge81": [-0.81, -2.3, -1.71], "O97": [-3.39, -2.18, 0.28], "Ge79": [3.23, 1.77, -2.67]}, "end, those over 0.1 Å from the start": {"H291": [0.55, -0.37, 0.11], "H290": [-1.66, -0.45, 0.79], "Ge84": [1.53, 0.35, -0.89], "O106": [2.96, -1.04, 1.45], "O129": [-3.18, -0.4, 2.7]}}, "other_routes_in_r²SCAN": ["It came to the given one's energies again.", "Its end relaxed to quite another structure."], "run_times": ["r²SCAN relaxation in our DFT code (289 atoms): 192 s on 16 vCPUs (AMD EPYC).", "r²SCAN single point with a search for lower states in our DFT code, 5 runs (288 to 290 atoms): 230 to 580 s each on 32 vCPUs (AMD EPYC, Intel Xeon).", "sketches of the reaction's routes from a model of springs: 5 s on 2 vCPUs (AMD EPYC).", "searches for saddles and their ends with a learned potential, and not DFT (290 atoms): 34 s on one shared H100.", "r²SCAN single point in our DFT code, 4 runs (290 atoms): 101 to 370 s each on 32 vCPUs (AMD EPYC, Intel Xeon).", "r²SCAN relaxation of a reaction's end in our DFT code, 9 runs (288 to 290 atoms): 230 to 891 s each on 32 vCPUs (AMD EPYC, Intel Xeon).", "r²SCAN elastic band in our DFT code, 2 runs (290 atoms): 2,313 to 2,543 s each on 60 vCPUs (AMD EPYC).", "HSE06 relaxation in our DFT code (289 atoms): 46 s on one H200.", "HSE06 single point with a search for lower states in our DFT code (289 atoms): 80 s on one H200.", "HSE06 relaxation of a reaction's end in our DFT code, 2 runs (288 to 290 atoms): 965 to 1,585 s each on 32 vCPUs (AMD EPYC, Intel Xeon).", "HSE06 relaxation of a reaction's end in our DFT code (290 atoms): 50 s on one H100.", "HSE06 elastic band in our DFT code (290 atoms): 24,723 s on 60 vCPUs (Intel Xeon).", "HSE06 single point with a search for lower states in our DFT code, 4 runs (288 to 290 atoms): 1,108 to 5,230 s each on 60 vCPUs (AMD EPYC, Intel Xeon).", "HISS single point with a search for lower states in our DFT code, 4 runs (288 to 290 atoms): 1,902 to 10,252 s each on 60 vCPUs (Intel Xeon).", "HISS single point with a search for lower states in our DFT code (289 atoms): 98 s on one H200.", "RPBE single point with a search for lower states in our DFT code, 5 runs (288 to 290 atoms): 175 to 516 s each on 32 vCPUs (AMD EPYC, Intel Xeon).", "r²SCAN+rVV10 single point with a search for lower states in our DFT code, 5 runs (288 to 290 atoms): 162 to 554 s each on 32 vCPUs (AMD EPYC, Intel Xeon).", "LC-ωPBE single point with a search for lower states in our DFT code, 4 runs (288 to 290 atoms): 2,687 to 8,429 s each on 60 vCPUs (AMD EPYC, Intel Xeon).", "LC-ωPBE single point with a search for lower states in our DFT code (289 atoms): 169 s on one H100.", "r²SCAN displacements of hydrogen in our DFT code, 3 runs (290 atoms): 604 to 852 s each on 32 vCPUs (AMD EPYC)."]}